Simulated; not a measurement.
{"formula": "Ba13Ca2", "space_group": "P-1", "property": "orbital make-up of the electronic states", "method": {"name": "r²SCAN, with Löwdin's projections of the states", "program": "our DFT code", "known_error": "In our tests on 61 crystals, our DFT code and VASP agreed within 0.05 eV on a centre and 1 point on a share nine times in ten, but another choice of orbitals often changes a share by 10 to 60% of itself, and typically moves a centre by 0.1 eV, or by 0.3 for an early metal's d and 0.7 for a metal's p."}, "notes": ["Our DFT code projects the states on free atoms' orbitals, made orthogonal by Löwdin's method, and our own script averages over energy, so counts and shares are approximate.", "A shell's centre is the mean energy of the middle 80% of its filled states, over all its element's atoms, and its marks are the means around their 10% and 90% points. Its count includes its share of the bonds, so a formally empty shell has one too.", "Energies are from the Fermi level, and states are counted down to −17 eV. A shell may have gaps between its marks, so its centre is a mean and needn't be a level. Weight in a distant band can pull a mark far out, and the centre too.", "Densities of states are of both spins, and are converged to about 5%, except beside narrow peaks and in dips. Those at the Fermi level are averaged over about 0.1 eV, so beside a steep edge they take in its tail.", "The rest of the states lies in shells that aren't named, such as most elements' outer s, or in no orbital, as between the atoms. Most metals' empty p shells aren't projected on, so their neighbours' counts and shares take in part of that weight.", "The empty d shells of Ba and Ca are projected on for the shares, and not for the counts.", "The d shells of Ba and Ca are wide enough to take in part of the neighbours' states, so their weight at the Fermi level can be too high.", "These states are calculated without spin–orbit coupling, which would split Ba 5p."], "caution": "The crystal's structure or ground state is in some doubt; see the notes after the results.", "structure": {"cell": {"a": 8.235, "b": 11.15, "c": 11.314, "alpha": 67.25, "beta": 81.92, "gamma": 83.08}, "sites": [["Ba", "1a", 0, 0, 0], ["Ba", "2i", 0.1374, 0.7818, 0.4723], ["Ba", "2i", 0.1992, 0.1998, 0.2017], ["Ba", "2i", 0.2614, 0.5978, 0.9294], ["Ba", "2i", 0.3313, 1.0071, 0.6619], ["Ba", "2i", 0.3724, 0.411, 0.4041], ["Ba", "2i", 0.4743, 0.7959, 0.1328], ["Ca", "2i", 0.0654, 0.3916, 0.7479]], "relaxed_in": "r²SCAN", "starting_structure": "a calculated one from the Alexandria database"}, "values": {"filled_shells": {"Ba 5p": {"electrons_per_atom": 6.0, "centre_eV": -14.71, "lower_mark_eV": -14.9, "upper_mark_eV": -14.6}}, "states_at_the_fermi_level_per_eV_per_atom": 0.94, "mean_states_per_eV_per_atom_in_ranges_from_the_fermi_level": {"−1.5 to 0 eV": 1.06, "−0.3 to 0 eV": 1.07, "0 to 0.3 eV": 1.01, "0 to 1.5 eV": 2.09}, "shares_at_the_fermi_level_percent": {"Ba 5d": 76, "Ca 3d": 6, "the rest": 18}, "states_at_the_fermi_level_per_eV_per_atom_of_its_element": {"Ba 5d": 0.83, "Ca 3d": 0.43}}, "ground_state": {"method": "r²SCAN", "program": "our DFT code", "energy_above_hull_meV_per_atom": 0, "magnetic_order": "ferromagnetic", "kind_of_order_is_decided_in_this_method": false}, "notes_on_the_results": {"notes": ["Within 1.5 eV of the Fermi level the density of states, per eV and atom and averaged over about 0.1 eV, is highest (3.05) at +1.05 eV. Within 1.5 eV of the Fermi level it is lowest (0.52) at the lower end of that range.", "The remaining notes are on the crystal's structure and ground state.", "The magnetic order is undecided, since no order with opposed spins was tried. DFT often gives a metal weak moments that the real one lacks, so this one's may not be real."]}, "run_times": {"this_property": ["Our DFT code, r²SCAN single point with density of states, 2 runs (15 atoms, 80 k-points, 392-point k-mesh for the density of states, spin-polarised): 22 to 24 min each on 32 vCPUs (AMD EPYC).", "Of these, the runs added for the analysis of the shells (methods run: r²SCAN) used 11 vCPU-hours.", "Of these, the runs added for the analysis of the Fermi level (methods run: r²SCAN) used 13 vCPU-hours.", "A calculation may also rest on runs that weren't added for it."]}}